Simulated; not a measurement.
{"formula": "Ba2MnUO6", "space_group": "Fm-3m", "property": "effective masses", "method": {"name": "r²SCAN+U without spin–orbit coupling or phonons, as the bare bands' conductivity masses, averaged over each edge's carriers at 300 K", "program": "The DFT code and BoltzTraP2 26.3.1"}, "notes": ["The distance to the next band is the least at one k-point, among the states within 0.1 eV of the edge.", "A density-of-states mass is that of one band with both spins which would hold as many carriers.", "The moments are held in their order, which a real crystal may have lost at 300 K. Another order, even of nearly the same energy, can halve or double a heavy mass.", "Values are capped at 50 mₑ. A heavier mass is only rough, and the interpolation's noise can make it far too light.", "These masses can depend strongly on the U, and with the same U two codes differed by a quarter in one of our tests. Real carriers in such a crystal may hop as small polarons, which are left out.", "In reality an actinide's 5f bands are much changed by spin–orbit coupling and by correlation, which are left out, so the figures for any edge that is made of them are only a rough guide.", "The remaining notes are on the crystal's structure and ground state.", "In our tests on oxides of divalent Mn or Ni, the gap in r²SCAN with a U was mostly too narrow, by up to 1.8 eV.", "r²SCAN+U can choose the wrong magnetic order, or give one to a crystal that really has none."], "caution": "Some of these results are doubtful; see the notes after them.", "values": {"electron_mass_mₑ": "over 50", "electron_density_of_states_mass_mₑ": 35, "effective_density_of_conduction_states_at_300_K_per_cm3": 5.2e+21, "conduction_bottom_at": "L", "distance_to_the_next_conduction_band_of_its_spin_eV": 0.76, "distance_to_the_conduction_bottom_of_the_other_spin_eV": 0.21, "hole_mass_mₑ": 3.2, "hole_density_of_states_mass_mₑ": 11, "effective_density_of_valence_states_at_300_K_per_cm3": 9.4e+20, "valence_top_at": "L", "distance_to_the_next_valence_band_of_its_spin_eV": 0.0, "distance_to_the_valence_top_of_the_other_spin_eV": 1.6}, "structure": {"cell": {"a": 8.484}, "sites": [["Ba", "8c", 0.25, 0.25, 0.25], ["Mn", "4a", 0, 0, 0], ["U", "4b", 0.5, 0.5, 0.5], ["O", "24e", 0.2542, 0, 0]], "relaxed_in": "r²SCAN+U (U = 1.7 eV on Mn and 1 eV on uranium)", "starting_structure": "a calculated one from the Materials Project"}, "ground_state": {"method": "r²SCAN+U", "program": "dft", "energy_above_hull_meV_per_atom": 0, "magnetic_order": "ferromagnetic"}, "notes_on_the_results": {"notes": ["Electrons, whose edge lies at L: 940 mₑ in all directions. Their density-of-states mass, that of one band with both spins which would hold as many carriers as all their valleys do, is 34.9 mₑ. At the edge's own wavevector, the next band of its spin lies 0.81 eV higher. Among the states within 0.1 eV of the edge, that vertical distance falls to about 0.76 eV. The other spin's edge lies about 0.21 eV higher.", "Two bands of one spin meet at the valence top.", "The gap of these bands, 1.12 eV, is well under HSE06's, 2.31, so their edges may be other states than the real ones, or have other shapes."], "on_the_method": {"known_error": "We have no test on magnets or on bands as narrow as its electrons' and holes', whose masses depend strongly on the functional and the U, and whose real carriers often hop as small polarons."}}, "run_times": {"this_property": ["r²SCAN+U single point with band energies (10 atoms, 432 k-points, bands at 20 k-points, spin-polarised): 15 s on 4 vCPUs (AMD EPYC).", "r²SCAN+U single point with band energies, 5 runs (10 atoms, 432 k-points, spin-polarised): from 11 s (bands at 119 k-points) to 21 s (bands at 320 k-points) on 16 vCPUs (AMD EPYC), summing to 83 s.", "BoltzTraP2, band interpolation and Boltzmann transport (10 atoms, 4 bands, 437 irreducible k-points): 15 s on 4 vCPUs (AMD EPYC).", "Together these used 24 vCPU-minutes."]}}